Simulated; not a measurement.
{"formula": "PbCePuO2", "space_group": "I4mm", "property": "magnetic ground state among collinear orders", "method": {"name": "r²SCAN", "program": "dft", "known_error": "On compounds of Ce, Yb and the actinides in our tests, it told rightly whether a magnet has a net moment or is an antiferromagnet in 29 of 41, and gave moments to 30 of 43 that have no magnetic order."}, "notes": ["The moments are spins alone, and a site's is that within a sphere whose radius is about 0.4 of its atom's shortest bond.", "The values with spin–orbit coupling rest on a further run, with no atom moved and the spins started along c. All the others leave it out. A small change in Ce's spin doesn't show that the coupling matters little.", "The polarisation is averaged over about 0.1 eV.", "r²SCAN leaves the 4f electron of trivalent Ce at the Fermi level, which can make an insulator a metal. A partly filled 4f shell has several states in r²SCAN, and a calculation can end in one that is up to 0.1 eV per atom above the lowest.", "A partly filled 5f shell has several states in r²SCAN, and a calculation can end in one that is up to 0.1 eV per atom above the lowest, with another gap and another ranking of the magnetic orders. In our tests, r²SCAN's volumes for metals with moments on plutonium ran from 6% too small to 10% too large.", "The moments on plutonium are the spins alone, without the orbital moment, which opposes the spin and is usually as large or larger. The real moments on plutonium, and their order, may be quite different, and in many such metals they vanish. With five 5f electrons plutonium's real moment is about 1 μB at most, and with six it is zero, so a larger spin here doesn't mean a larger real moment.", "DFT can miss strong correlation in the 5f bands of plutonium, so the real states at the Fermi level may be quite different.", "Without a U, r²SCAN can turn an insulating oxide or halide with moments into a metal.", "r²SCAN can give a metal moments that are too large, or that the real one lacks, and can choose the wrong order.", "The moment on Ce is the spin alone, without the orbital moment, which opposes the spin and is usually larger."], "caution": "Some of these results are doubtful; see the notes after them.", "values": {"magnetic_order": "ferromagnetic", "kind_of_order_is_decided_in_this_method": false, "net_moment_μB_per_formula_unit": 5.58, "magnetisation_T": 0.6, "site_moments_μB": {"Pb": -0.08, "Ce": 0.74, "Pu": 4.26, "O": -0.05}, "spin_polarisation_at_fermi_level_percent": 84, "with_spin_orbit": {"sizes_of_spin_moments_μB": {"Ce": 0.74, "Pu": 4.1}, "net_spin_moment_μB_per_formula_unit": 5.45}, "without_it_on_the_same_k_points": {"sizes_of_spin_moments_μB": {"Ce": 0.74, "Pu": 4.26}, "net_spin_moment_μB_per_formula_unit": 5.58}, "list_of_orders_from_another_structure_or_filling": [{"order": "spins opposed in 1/4 of the Pu–Pu pairs at 3.94 Å, 3/4 at 7.44 Å, 1/4 of the Ce–Pu pairs at 3.69 Å and half at 4.49 Å", "energy_meV_per_magnetic_atom": -11.5}, {"order": "Ce opposed to Pu (spins opposed in none of the Pu–Pu pairs at 3.94 Å, none at 7.44 Å, all of the Ce–Pu pairs at 3.69 Å and all at 4.49 Å)", "energy_meV_per_magnetic_atom": -4.3}, {"order": "spins opposed in none of the Pu–Pu pairs at 3.94 Å, all at 7.44 Å, none of the Ce–Pu pairs at 3.69 Å and all at 4.49 Å", "energy_meV_per_magnetic_atom": -3.7}, {"order": "parallel spins", "energy_meV_per_magnetic_atom": 0}, {"order": "spins opposed in all of the Pu–Pu pairs at 3.94 Å, half at 7.44 Å, half of the Ce–Pu pairs at 3.69 Å and none at 4.49 Å", "energy_meV_per_magnetic_atom": 66}]}, "structure": {"cell": {"a": 3.943, "c": 13.843}, "sites": [["Pb", "2a", 0, 0, 0], ["Ce", "2a", 0, 0, 0.3322], ["Pu", "2a", 0, 0, 0.6574], ["O", "4b", 0, 0.5, 0.2455]], "relaxed_in": "r²SCAN", "starting_structure": "a calculated one from the Alexandria database"}, "ground_state": {"method": "r²SCAN", "program": "dft", "energy_above_hull_meV_per_atom": 1}, "notes_on_the_results": {"notes": ["By their coarse meshes of k-points, the list's energies can be several meV off.", "The runs in the list of orders had another structure, spin state or filling of the orbitals than the ground state, so their energies don't measure the coupling of its spins.", "The magnetic order is undecided, since an order that lay near or below parallel spins in rougher runs has no final run on this structure. The values are for the lowest that has one.", "This is the lowest state found from 13 collinear starts. The list's distances and energies, per Ce or Pu atom, are from rougher runs with fewer k-points, on the structure to which parallel spins first relaxed. With the two compared states relaxed and with the full k-points, the best other state lies 6.5 meV per Ce or Pu atom higher. The list leaves out further states, from −2.5 up.", "Parallel spins gain 23 meV per Ce or Pu atom on leaving the crystal's symmetry, under which the electrons share a degenerate level's orbitals equally. That comes from filling some of those orbitals rather than others, together with the distortion, and mostly from the filling if the atoms hardly move.", "Spin–orbit coupling, which the search of orders leaves out, splits an f shell's levels by itself, so the real crystal may gain nothing by distorting.", "A distortion to a lower symmetry shifts atoms by up to 0.02 Å, which is averaged out in the structure that is given.", "Another order, which lay 4.3 meV per Ce or Pu atom below parallel spins in the rougher runs, has no final run on this state's structure. So their lead may be smaller.", "Spin–orbit coupling takes the ground state's density of states at the Fermi level from 0.92 to 0.57 per eV per atom. So large a change may come from a sharp peak, and is then unreliable."]}}